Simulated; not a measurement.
{"formula": "Rb3Dy2HoO6", "space_group": "C2/m", "property": "effective masses", "method": {"name": "r²SCAN without spin–orbit coupling or phonons, as the bare bands' conductivity masses, averaged over each edge's carriers at 300 K", "program": "Our DFT code and BoltzTraP2 26.3.1", "known_error": "We have no test with 4f electrons in the core, and in our tests against HSE06 with spin–orbit coupling, r²SCAN's mean masses were 8% off for the electrons of 12 semiconductors and 13% off for the holes of nine, which were mostly too light."}, "notes": ["A carrier's mass is the harmonic mean over directions.", "The distance to the next band is the least at one k-point, among the states within 0.1 eV of the edge.", "Real 4f levels, which are left out, can lie within the gap, and then take the place of a band edge.", "Coordinates of k are in the reciprocal axes of the conventional cell.", "The remaining notes are on the crystal's structure and ground state.", "Dy and Ho are calculated as trivalent, with their 4f electrons held in the core, so those moments and levels are left out. Their PAW files are pslibrary's, regenerated with an added f projector that was set by agreement with VASP.", "The gap in r²SCAN is usually too narrow, but the 4f levels that are left out, above all Pr's and Tb's, can really lie inside a wide gap, and make the real one narrower still."], "caution": "Some of these results are doubtful; see the notes after them.", "structure": {"cell": {"a": 6.011, "b": 10.411, "c": 6.807, "beta": 107.12}, "sites": [["Rb", "2a", 0, 0, 0], ["Rb", "4g", 0, 0.3334, 0], ["Dy", "4h", 0, 0.1667, 0.5], ["Ho", "2d", 0, 0.5, 0.5], ["O", "4i", 0.2267, 0, 0.6755], ["O", "8j", 0.2244, 0.3341, 0.6755]], "relaxed_in": "r²SCAN", "starting_structure": "a calculated one from the Alexandria database"}, "values": {"electron_mass_mₑ": 0.58, "electron_masses_by_direction_mₑ": {"along a": 0.56, "along b": 0.56, "normal to the ab plane": 0.64}, "electron_density_of_states_mass_mₑ": 1.3, "effective_density_of_conduction_states_at_300_K_per_cm3": 3.7e+19, "conduction_bottom_at": "zone-boundary point k = (0, 1, 0)", "distance_to_the_next_conduction_band_eV": 0.9, "hole_mass_mₑ": 2.3, "hole_masses_by_direction_mₑ": {"along a": 1.9, "along b": 2.0, "normal to the ab plane": 3.6}, "hole_density_of_states_mass_mₑ": 6.7, "effective_density_of_valence_states_at_300_K_per_cm3": 4.3e+20, "valence_top_at": "Γ", "distance_to_the_next_valence_band_eV": 0.0}, "ground_state": {"method": "r²SCAN", "program": "our DFT code", "energy_above_hull_meV_per_atom": 2, "magnetic_order_without_4f_moments": "none"}, "notes_on_the_results": {"notes": ["Two bands meet at the valence top, to within 5 meV.", "A check of the slopes at some points suggests that the interpolation makes the holes about 12% too heavy."]}, "run_times": {"this_property": ["Our DFT code, r²SCAN single point with band energies, 5 runs (12 atoms, 48 k-points): from 6 s (bands at 88 k-points) to 18 s (bands at 320 k-points) on 16 vCPUs (Intel Xeon), summing to 60 s.", "BoltzTraP2, band interpolation and Boltzmann transport (12 atoms, 8 bands, 583 irreducible k-points): 14 s on 4 vCPUs (AMD EPYC).", "Together these used 17 vCPU-minutes."]}}